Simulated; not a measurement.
{"formula": "Y4Al5Si2", "space_group": "P2/m", "property": "plasma frequency and Fermi velocity", "method": {"name": "r²SCAN", "program": "The DFT code and BoltzTraP2 26.3.1", "known_error": "In our tests on 28 metals, its plasma frequencies missed the measured ones by 13% in the median and were mostly too high, most of all in the magnets Fe and FeSn, at 1.7 and 2.6 times the measured."}, "notes": ["BoltzTraP2 interpolated the bands from 1760 irreducible k-points. The sums over the Fermi surface are at 300 K, without spin–orbit coupling. The plasma frequency is Drude's, unscreened. All electrons are taken to have one mean free path λ, which isn't calculated. Correlations that make electrons heavier are left out."], "structure": {"cell": {"a": 6.833, "b": 4.34, "c": 8.019, "beta": 93.26}, "sites": [["Y", "2m", 0.259, 0, 0.5942], ["Y", "2m", 0.2858, 0, 0.1358], ["Al", "1b", 0, 0.5, 0], ["Al", "2n", 0.0491, 0.5, 0.3365], ["Al", "2n", 0.3607, 0.5, 0.8711], ["Si", "2n", 0.4196, 0.5, 0.3678]], "relaxed_in": "r²SCAN", "starting_structure": "a calculated one from the Alexandria database"}, "values": {"plasma_frequency_eV": 3.29, "rms_fermi_velocity_1e5_m_per_s": 4.44, "resistivity_times_mean_free_path_1e-16_ohm_m2": 21.9, "lowest_plasma_frequency_eV": 2.77, "highest_plasma_frequency_eV": 3.63, "resistivity_times_mean_free_path_along_best_axis_1e-16_ohm_m2": 18.4, "resistivity_times_mean_free_path_along_worst_axis_1e-16_ohm_m2": 27.6}, "ground_state": {"method": "r²SCAN", "program": "dft", "energy_above_hull_meV_per_atom": 105, "magnetic_order": "none"}, "notes_on_the_results": {"notes": ["The plasma frequency is 3.63 eV at 19° from [101], 3.42 at 9° from [10−1] and 2.77 along b, with a root mean square of 3.29. On their own k-mesh, these sums have 0.45 states per eV and atom at the Fermi level.", "The resistivity times λ is 18.4 × 10⁻¹⁶ Ω m² at 11° from [101], 21.6 at 2° from [10−1] and 27.6 along b, with a harmonic mean of 21.9."]}, "run_times": {"this_property": ["r²SCAN single point with band energies, 7 runs (11 atoms, 200 k-points): from 7 s (bands at 95 k-points) to 55 s (bands at 1,760 k-points) on 16 vCPUs (Intel Xeon), summing to 2.8 min.", "BoltzTraP2, band interpolation and Boltzmann transport, 4 runs (11 atoms): from 3 s (5 bands, 95 irreducible k-points) to 15 s (6 bands, 1,760 irreducible k-points) on 4 vCPUs (AMD EPYC), summing to 27 s.", "Together these used 47 vCPU-minutes."]}}